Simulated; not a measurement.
{"material": "amorphous Zr₀.₉Ba₀.₁O₁.₉ on 4H-SiC", "family": "amorphous insulators on GaN and silicon carbide", "design": {"channel": "4H-SiC", "host": "Zr", "guest": "Ba", "share": 0.1, "nitrogen": 0}, "what": "one periodic stack of amorphous Zr₀.₉Ba₀.₁O₁.₉ and 4H-SiC(0001), with two interfaces", "formula": "Ba3Zr28C120H24O71Si120", "method": "Quenched from the melt with the learned potential PET-MAD, and partly relaxed in r²SCAN with the channel's inner planes held. The barriers use this stack's line-up, HSE06 edges for the channel, and dielectric-dependent PBE0 edges for the vibrating glass. The channel is two mirrored halves, whose backs are capped with hydrogen and face each other across a gap.", "check_against_measurements": {"summary": "Barriers for holes were compared with 18 photoemission values from three groups, mostly of simple oxides on GaN. A change of insulator within one group's values was 0.63 eV off, against 1.03 eV for predicting no change, but among the metal oxides alone it was hardly better than predicting no change. Barriers for electrons failed the same check (1.6 eV off, no better than no change), and oxynitrides, the interface's own dipole and the other properties are unchecked.", "properties": {"barrier for holes": {"bar": "missed, with an error in a change of 0.63 eV, where 0.5 was allowed and predicting no change gives 1.03", "least_change_taken_as_resolved": "0.65 eV"}}, "failed": {"barrier for electrons": "an error in a change of 1.63 eV, against a bar of 0.50 and 1.60 for predicting no change"}}, "known_limit": "Against 12 measured cases on GaN and SiC, ten of this method's conduction edges were within about 0.8 eV, as often high as low. MgO's was about 3 eV too low, and that of an oxide of Al and Ti 1.5 eV too high. So a change in the barrier for electrons between insulators was no better than predicting none.", "caveats": ["By our own rule, a cell is partly crystallised if its cations' strongest Bragg peak is over half a perfect crystal's. Glassy ones have 0.15 to 0.4 of it, and some lie between.", "The hybrid's gaps of these glasses can miss those of real films by about 2 eV either way. Silica's is 9.9 eV against a measured 8.9 (Afanas'ev and Stesmans, 2000), and MgO's barriers on GaN are 2.3 eV for holes and 0.1 for electrons, against a measured 1.2 and 2.8 (Supardan and colleagues, 2019)."], "quench_ps": 13.8, "partly_crystallised": false, "strongest_bragg_peak_of_the_cations": 0.397, "barriers_ev": {"electrons": 0.568, "holes": 1.86}, "r2scan_gap_at_one_k_point_ev": 2.666, "largest_force_left_ev_angstrom": 0.12, "structure_from_learned_potential": {"lattice_angstrom": [[9.228, 5.328, 0.0], [-9.228, 5.328, 0.0], [0.0, 0.0, 43.726]], "sites_fractional": [["Si", 0.0052, 0.502, 0.6276], ["Si", 0.1688, 0.8376, 0.6288], ["Si", 0.0007, 0.0001, 0.6273], ["Si", 0.1707, 0.3362, 0.6276], ["Si", 0.3354, 0.6675, 0.6277], ["Si", 0.3359, 0.1672, 0.627], ["Si", 0.5023, 0.4979, 0.6259], ["Si", 0.668, 0.8315, 0.6277], ["Si", 0.5018, 0.9996, 0.6264], ["Si", 0.6705, 0.3308, 0.6276], ["Si", 0.8354, 0.6666, 0.6271], ["Si", 0.8411, 0.1694, 0.6241], ["C", 0.169, 0.6704, 0.6136], ["C", 0.3348, 0.9997, 0.6127], ["C", 0.1681, 0.1673, 0.6132], ["C", 0.3359, 0.5009, 0.6126], ["C", 0.5024, 0.8335, 0.6131], ["C", 0.5038, 0.3315, 0.6126], ["C", 0.67, 0.6667, 0.6123], ["C", 0.8347, 0.9985, 0.6123], ["C", 0.6696, 0.1657, 0.6123], ["C", 0.8359, 0.5, 0.6133], ["C", 0.0016, 0.8337, 0.6134], ["C", 0.0059, 0.3377, 0.6118], ["Si", 0.167, 0.6676, 0.5698], ["Si", 0.3331, 0.9994, 0.5694], ["Si", 0.1668, 0.1669, 0.5696], ["Si", 0.3334, 0.5001, 0.5694], ["Si", 0.5003, 0.8331, 0.5695], ["Si", 0.5007, 0.3328, 0.5694], ["Si", 0.6674, 0.6668, 0.5693], ["Si", 0.8334, 0.9992, 0.5691], ["Si", 0.6667, 0.1665, 0.569], ["Si", 0.8336, 0.5, 0.5696], ["Si", 0.0003, 0.8333, 0.5696], ["Si", 0.0015, 0.3347, 0.5689], ["C", 0.1667, 0.5, 0.5549], ["C", 0.3333, 0.8333, 0.5549], ["C", 0.1667, 1.0, 0.5549], ["C", 0.3333, 0.3333, 0.5549], ["C", 0.5, 0.6667, 0.5549], ["C", 0.5, 0.1667, 0.5549], ["C", 0.6667, 0.5, 0.5549], ["C", 0.8333, 0.8333, 0.5549], ["C", 0.6667, 1.0, 0.5549], ["C", 0.8333, 0.3333, 0.5549], ["C", 0.0, 0.6667, 0.5549], ["C", 0.0, 0.1667, 0.5549], ["Si", 0.1667, 0.5, 0.5116], ["Si", 0.3333, 0.8333, 0.5116], ["Si", 0.1667, 1.0, 0.5116], ["Si", 0.3333, 0.3333, 0.5116], ["Si", 0.5, 0.6667, 0.5116], ["Si", 0.5, 0.1667, 0.5116], ["Si", 0.6667, 0.5, 0.5116], ["Si", 0.8333, 0.8333, 0.5116], ["Si", 0.6667, 1.0, 0.5116], ["Si", 0.8333, 0.3333, 0.5116], ["Si", 0.0, 0.6667, 0.5116], ["Si", 0.0, 0.1667, 0.5116], ["C", 0.1667, 0.6667, 0.4971], ["C", 0.3333, 0.0, 0.4971], ["C", 0.1667, 0.1667, 0.4971], ["C", 0.3333, 0.5, 0.4971], ["C", 0.5, 0.8333, 0.4971], ["C", 0.5, 0.3333, 0.4971], ["C", 0.6667, 0.6667, 0.4971], ["C", 0.8333, 0.0, 0.4971], ["C", 0.6667, 0.1667, 0.4971], ["C", 0.8333, 0.5, 0.4971], ["C", 0.0, 0.8333, 0.4971], ["C", 0.0, 0.3333, 0.4971], ["Si", 0.1667, 0.6667, 0.454], ["Si", 0.3333, 0.0, 0.454], ["Si", 0.1667, 0.1667, 0.454], ["Si", 0.3333, 0.5, 0.454], ["Si", 0.5, 0.8333, 0.454], ["Si", 0.5, 0.3333, 0.454], ["Si", 0.6667, 0.6667, 0.454], ["Si", 0.8333, 0.0, 0.454], ["Si", 0.6667, 0.1667, 0.454], ["Si", 0.8333, 0.5, 0.454], ["Si", 0.0, 0.8333, 0.454], ["Si", 0.0, 0.3333, 0.454], ["C", 1.0, 0.5, 0.4397], ["C", 0.1667, 0.8333, 0.4397], ["C", 0.0, 0.0, 0.4397], ["C", 0.1667, 0.3333, 0.4397], ["C", 0.3333, 0.6667, 0.4397], ["C", 0.3333, 0.1667, 0.4397], ["C", 0.5, 0.5, 0.4397], ["C", 0.6667, 0.8333, 0.4397], ["C", 0.5, 1.0, 0.4397], ["C", 0.6667, 0.3333, 0.4397], ["C", 0.8333, 0.6667, 0.4397], ["C", 0.8333, 0.1667, 0.4397], ["Si", 1.0, 0.5, 0.3964], ["Si", 0.1667, 0.8333, 0.3964], ["Si", 0.0, 0.0, 0.3964], ["Si", 0.1667, 0.3333, 0.3964], ["Si", 0.3333, 0.6667, 0.3964], ["Si", 0.3333, 0.1667, 0.3964], ["Si", 0.5, 0.5, 0.3964], ["Si", 0.6667, 0.8333, 0.3964], ["Si", 0.5, 1.0, 0.3964], ["Si", 0.6667, 0.3333, 0.3964], ["Si", 0.8333, 0.6667, 0.3964], ["Si", 0.8333, 0.1667, 0.3964], ["C", 0.1667, 0.6667, 0.382], ["C", 0.3333, 0.0, 0.382], ["C", 0.1667, 0.1667, 0.382], ["C", 0.3333, 0.5, 0.382], ["C", 0.5, 0.8333, 0.382], ["C", 0.5, 0.3333, 0.382], ["C", 0.6667, 0.6667, 0.382], ["C", 0.8333, 0.0, 0.382], ["C", 0.6667, 0.1667, 0.382], ["C", 0.8333, 0.5, 0.382], ["C", 0.0, 0.8333, 0.382], ["C", 0.0, 0.3333, 0.382], ["H", 0.1667, 0.6667, 0.3575], ["H", 0.3333, 0.0, 0.3575], ["H", 0.1667, 0.1667, 0.3575], ["H", 0.3333, 0.5, 0.3575], ["H", 0.5, 0.8333, 0.3575], ["H", 0.5, 0.3333, 0.3575], ["H", 0.6667, 0.6667, 0.3575], ["H", 0.8333, 0.0, 0.3575], ["H", 0.6667, 0.1667, 0.3575], ["H", 0.8333, 0.5, 0.3575], ["H", 0.0, 0.8333, 0.3575], ["H", 0.0, 0.3333, 0.3575], ["Si", 0.9948, 0.5019, 0.9996], ["Si", 0.1625, 0.8368, 0.0008], ["Si", 0.9995, 0.0049, 0.0006], ["Si", 0.1596, 0.3361, 0.9975], ["Si", 0.3329, 0.6709, 0.9989], ["Si", 0.3315, 0.1723, 0.0016], ["Si", 0.4977, 0.5075, 0.999], ["Si", 0.6654, 0.8381, 0.0006], ["Si", 0.4939, 0.0012, 0.0033], ["Si", 0.6616, 0.3369, 1.0], ["Si", 0.831, 0.6695, 0.9994], ["Si", 0.8302, 0.1715, 0.0003], ["C", 0.1646, 0.6691, 0.0133], ["C", 0.3275, 0.0026, 0.0157], ["C", 0.164, 0.1723, 0.0142], ["C", 0.3289, 0.5017, 0.0128], ["C", 0.498, 0.8344, 0.015], ["C", 0.4987, 0.3403, 0.0142], ["C", 0.6654, 0.6706, 0.014], ["C", 0.8319, 0.0046, 0.0142], ["C", 0.664, 0.1711, 0.0148], ["C", 0.8294, 0.5024, 0.014], ["C", 0.996, 0.8355, 0.0146], ["C", 0.9968, 0.3368, 0.0142], ["Si", 0.1665, 0.6668, 0.0571], ["Si", 0.3318, 0.0001, 0.0583], ["Si", 0.1661, 0.1681, 0.0574], ["Si", 0.3323, 0.4999, 0.0568], ["Si", 0.4996, 0.8328, 0.0579], ["Si", 0.5001, 0.335, 0.0576], ["Si", 0.6665, 0.6672, 0.0574], ["Si", 0.8331, 0.0008, 0.0576], ["Si", 0.6669, 0.1681, 0.0579], ["Si", 0.8326, 0.5002, 0.0574], ["Si", 0.9991, 0.8335, 0.0577], ["Si", 0.9998, 0.334, 0.0573], ["C", 0.1667, 0.5, 0.0719], ["C", 0.3333, 0.8333, 0.0719], ["C", 0.1667, 1.0, 0.0719], ["C", 0.3333, 0.3333, 0.0719], ["C", 0.5, 0.6667, 0.0719], ["C", 0.5, 0.1667, 0.0719], ["C", 0.6667, 0.5, 0.0719], ["C", 0.8333, 0.8333, 0.0719], ["C", 0.6667, 1.0, 0.0719], ["C", 0.8333, 0.3333, 0.0719], ["C", 0.0, 0.6667, 0.0719], ["C", 0.0, 0.1667, 0.0719], ["Si", 0.1667, 0.5, 0.1152], ["Si", 0.3333, 0.8333, 0.1152], ["Si", 0.1667, 1.0, 0.1152], ["Si", 0.3333, 0.3333, 0.1152], ["Si", 0.5, 0.6667, 0.1152], ["Si", 0.5, 0.1667, 0.1152], ["Si", 0.6667, 0.5, 0.1152], ["Si", 0.8333, 0.8333, 0.1152], ["Si", 0.6667, 1.0, 0.1152], ["Si", 0.8333, 0.3333, 0.1152], ["Si", 0.0, 0.6667, 0.1152], ["Si", 0.0, 0.1667, 0.1152], ["C", 0.1667, 0.6667, 0.1296], ["C", 0.3333, 0.0, 0.1296], ["C", 0.1667, 0.1667, 0.1296], ["C", 0.3333, 0.5, 0.1296], ["C", 0.5, 0.8333, 0.1296], ["C", 0.5, 0.3333, 0.1296], ["C", 0.6667, 0.6667, 0.1296], ["C", 0.8333, 0.0, 0.1296], ["C", 0.6667, 0.1667, 0.1296], ["C", 0.8333, 0.5, 0.1296], ["C", 0.0, 0.8333, 0.1296], ["C", 0.0, 0.3333, 0.1296], ["Si", 0.1667, 0.6667, 0.1728], ["Si", 0.3333, 0.0, 0.1728], ["Si", 0.1667, 0.1667, 0.1728], ["Si", 0.3333, 0.5, 0.1728], ["Si", 0.5, 0.8333, 0.1728], ["Si", 0.5, 0.3333, 0.1728], ["Si", 0.6667, 0.6667, 0.1728], ["Si", 0.8333, 0.0, 0.1728], ["Si", 0.6667, 0.1667, 0.1728], ["Si", 0.8333, 0.5, 0.1728], ["Si", 0.0, 0.8333, 0.1728], ["Si", 0.0, 0.3333, 0.1728], ["C", 1.0, 0.5, 0.187], ["C", 0.1667, 0.8333, 0.187], ["C", 0.0, 0.0, 0.187], ["C", 0.1667, 0.3333, 0.187], ["C", 0.3333, 0.6667, 0.187], ["C", 0.3333, 0.1667, 0.187], ["C", 0.5, 0.5, 0.187], ["C", 0.6667, 0.8333, 0.187], ["C", 0.5, 1.0, 0.187], ["C", 0.6667, 0.3333, 0.187], ["C", 0.8333, 0.6667, 0.187], ["C", 0.8333, 0.1667, 0.187], ["Si", 1.0, 0.5, 0.2303], ["Si", 0.1667, 0.8333, 0.2303], ["Si", 0.0, 0.0, 0.2303], ["Si", 0.1667, 0.3333, 0.2303], ["Si", 0.3333, 0.6667, 0.2303], ["Si", 0.3333, 0.1667, 0.2303], ["Si", 0.5, 0.5, 0.2303], ["Si", 0.6667, 0.8333, 0.2303], ["Si", 0.5, 1.0, 0.2303], ["Si", 0.6667, 0.3333, 0.2303], ["Si", 0.8333, 0.6667, 0.2303], ["Si", 0.8333, 0.1667, 0.2303], ["C", 0.1667, 0.6667, 0.2448], ["C", 0.3333, 0.0, 0.2448], ["C", 0.1667, 0.1667, 0.2448], ["C", 0.3333, 0.5, 0.2448], ["C", 0.5, 0.8333, 0.2448], ["C", 0.5, 0.3333, 0.2448], ["C", 0.6667, 0.6667, 0.2448], ["C", 0.8333, 0.0, 0.2448], ["C", 0.6667, 0.1667, 0.2448], ["C", 0.8333, 0.5, 0.2448], ["C", 0.0, 0.8333, 0.2448], ["C", 0.0, 0.3333, 0.2448], ["H", 0.1667, 0.6667, 0.2692], ["H", 0.3333, 0.0, 0.2692], ["H", 0.1667, 0.1667, 0.2692], ["H", 0.3333, 0.5, 0.2692], ["H", 0.5, 0.8333, 0.2692], ["H", 0.5, 0.3333, 0.2692], ["H", 0.6667, 0.6667, 0.2692], ["H", 0.8333, 0.0, 0.2692], ["H", 0.6667, 0.1667, 0.2692], ["H", 0.8333, 0.5, 0.2692], ["H", 0.0, 0.8333, 0.2692], ["H", 0.0, 0.3333, 0.2692], ["O", 0.996, 0.694, 0.8612], ["O", 0.5079, 0.5257, 0.9612], ["O", 0.7921, 0.2756, 0.9089], ["O", 0.6664, 0.8181, 0.665], ["Zr", 0.0098, 0.8618, 0.7006], ["O", 0.4961, 0.3962, 0.8956], ["O", 0.0014, 0.0064, 0.9631], ["Zr", 0.3531, 0.0319, 0.6947], ["O", 0.3891, 0.7216, 0.8864], ["O", 0.5281, 0.07, 0.723], ["Zr", 0.8239, 0.1636, 0.8669], ["O", 0.5046, 0.0075, 0.6646], ["O", 0.1735, 0.5774, 0.8334], ["O", 0.1654, 0.3382, 0.6651], ["Zr", 0.4616, 0.0649, 0.8155], ["O", 0.3856, 0.6001, 0.7938], ["O", 0.6667, 0.7082, 0.911], ["Zr", 0.2671, 0.5424, 0.7026], ["O", 0.2137, 0.8504, 0.9048], ["O", 0.9921, 0.8616, 0.9133], ["O", 0.3397, 0.3285, 0.7758], ["Zr", 0.0285, 0.5202, 0.8646], ["O", 0.8316, 0.664, 0.9615], ["O", 0.4491, 0.1021, 0.9128], ["O", 0.8093, 0.5654, 0.905], ["O", 0.1118, 0.3515, 0.723], ["O", 0.688, 0.3226, 0.6652], ["O", 0.209, 0.118, 0.8956], ["O", 0.0766, 0.5537, 0.9104], ["O", 0.3962, 0.2126, 0.7243], ["Zr", 0.8052, 0.6557, 0.7601], ["O", 0.0768, 0.0638, 0.72], ["O", 0.8096, 0.787, 0.7221], ["O", 0.579, 0.9414, 0.9166], ["O", 0.1691, 0.8587, 0.667], ["Ba", 0.1617, 0.7524, 0.7757], ["O", 0.4693, 0.6083, 0.7183], ["O", 0.0579, 0.1301, 0.7783], ["O", 0.8383, 0.6654, 0.6662], ["Zr", 0.6957, 0.1342, 0.6924], ["Zr", 0.3517, 0.2652, 0.8612], ["O", 0.0337, 0.3327, 0.8822], ["Zr", 0.2271, 0.129, 0.7567], ["O", 0.4949, 0.2646, 0.8314], ["O", 0.6312, 0.1971, 0.7854], ["O", 0.9558, 0.8277, 0.7851], ["O", 0.3503, 0.6812, 0.9615], ["O", 0.6968, 0.5317, 0.8308], ["Ba", 0.5424, 0.8242, 0.755], ["O", 0.136, 0.3361, 0.9603], ["O", 0.8633, 0.0985, 0.828], ["O", 0.312, 0.0359, 0.7848], ["Zr", 0.4927, 0.7307, 0.9278], ["O", 0.6767, 0.4941, 0.7183], ["O", 0.4319, 0.8587, 0.818], ["O", 0.2569, 0.6599, 0.7343], ["O", 0.1436, 0.0858, 0.8378], ["Zr", 0.7426, 0.3912, 0.8099], ["O", 0.8236, 0.1791, 0.9625], ["Zr", 0.4241, 0.9338, 0.8836], ["O", 0.8575, 0.1743, 0.6615], ["O", 0.5084, 0.4963, 0.6628], ["Zr", 0.628, 0.4846, 0.9302], ["O", 0.1998, 0.9286, 0.7266], ["O", 0.1511, 0.8385, 0.963], ["O", 0.6705, 0.8421, 0.9626], ["Zr", 0.7479, 0.6668, 0.8655], ["Zr", 0.0104, 0.178, 0.696], ["O", 0.6493, 0.3339, 0.9612], ["Zr", 0.0054, 0.6781, 0.93], ["O", 0.352, 0.4275, 0.8407], ["Ba", 0.1139, 0.3889, 0.7819], ["Zr", 0.8461, 0.9136, 0.9304], ["Zr", 0.2416, 0.0287, 0.9323], ["Zr", 0.6348, 0.6479, 0.6925], ["O", 0.5895, 0.692, 0.8467], ["O", 0.8756, 0.0723, 0.9047], ["O", 0.7807, 0.3182, 0.7204], ["Zr", 0.9631, 0.9942, 0.812], ["O", 0.3299, 0.6652, 0.6646], ["O", 0.8508, 0.3563, 0.8444], ["O", 0.3392, 0.161, 0.6641], ["O", 0.6294, 0.4358, 0.775], ["O", 0.4863, 0.0032, 0.9669], ["Zr", 0.1006, 0.9162, 0.8688], ["Zr", 0.3957, 0.6689, 0.8371], ["O", 0.9954, 0.9976, 0.6651], ["O", 0.9001, 0.5286, 0.7837], ["Zr", 0.4965, 0.492, 0.8003], ["O", 0.8093, 0.0758, 0.7165], ["O", 0.9666, 0.6651, 0.7231], ["Zr", 0.6311, 0.1433, 0.9368], ["O", 0.9842, 0.5018, 0.9619], ["O", 0.6021, 0.0761, 0.8584], ["O", 0.6537, 0.6841, 0.7792], ["Zr", 0.9952, 0.3425, 0.9285], ["O", 0.0058, 0.5042, 0.6654], ["Zr", 0.8547, 0.5002, 0.694], ["O", 0.3316, 0.1756, 0.9646], ["O", 0.8929, 0.8677, 0.8541], ["O", 0.3117, 0.9865, 0.8526], ["Zr", 0.5932, 0.2879, 0.7417]]}, "structure_after_r2scan": {"lattice_angstrom": [[9.228, 5.328, 0.0], [-9.228, 5.328, 0.0], [0.0, 0.0, 43.726]], "sites_fractional": [["Si", 0.003, 0.4997, 0.627], ["Si", 0.1695, 0.8355, 0.6277], ["Si", 0.001, 0.9982, 0.6268], ["Si", 0.1685, 0.334, 0.6269], ["Si", 0.3336, 0.6648, 0.6278], ["Si", 0.3351, 0.1655, 0.6264], ["Si", 0.4995, 0.4971, 0.6268], ["Si", 0.6684, 0.8301, 0.6279], ["Si", 0.5043, 0.999, 0.6262], ["Si", 0.6705, 0.3291, 0.6274], ["Si", 0.8352, 0.6648, 0.6269], ["Si", 0.8405, 0.167, 0.6248], ["C", 0.1683, 0.6681, 0.6133], ["C", 0.3364, 0.9988, 0.6124], ["C", 0.1675, 0.1658, 0.6128], ["C", 0.3345, 0.4991, 0.6124], ["C", 0.502, 0.8314, 0.6133], ["C", 0.5035, 0.3318, 0.6131], ["C", 0.6686, 0.6644, 0.6128], ["C", 0.8346, 0.9971, 0.6124], ["C", 0.6706, 0.1649, 0.6121], ["C", 0.8347, 0.4986, 0.613], ["C", 0.0014, 0.832, 0.6131], ["C", 0.0038, 0.3351, 0.6117], ["Si", 0.1669, 0.6671, 0.5697], ["Si", 0.3337, 0.9993, 0.5693], ["Si", 0.1666, 0.1666, 0.5694], ["Si", 0.3333, 0.4997, 0.5694], ["Si", 0.5003, 0.8327, 0.5697], ["Si", 0.5009, 0.3332, 0.5696], ["Si", 0.667, 0.6662, 0.5695], ["Si", 0.8333, 0.999, 0.5692], ["Si", 0.6672, 0.1664, 0.569], ["Si", 0.8332, 0.4997, 0.5695], ["Si", 0.0001, 0.8329, 0.5694], ["Si", 0.001, 0.3341, 0.569], ["C", 0.1667, 0.5, 0.5549], ["C", 0.3333, 0.8333, 0.5549], ["C", 0.1667, 1.0, 0.5549], ["C", 0.3333, 0.3333, 0.5549], ["C", 0.5, 0.6667, 0.5549], ["C", 0.5, 0.1667, 0.5549], ["C", 0.6667, 0.5, 0.5549], ["C", 0.8333, 0.8333, 0.5549], ["C", 0.6667, 1.0, 0.5549], ["C", 0.8333, 0.3333, 0.5549], ["C", 0.0, 0.6667, 0.5549], ["C", 0.0, 0.1667, 0.5549], ["Si", 0.1667, 0.5, 0.5116], ["Si", 0.3333, 0.8333, 0.5116], ["Si", 0.1667, 1.0, 0.5116], ["Si", 0.3333, 0.3333, 0.5116], ["Si", 0.5, 0.6667, 0.5116], ["Si", 0.5, 0.1667, 0.5116], ["Si", 0.6667, 0.5, 0.5116], ["Si", 0.8333, 0.8333, 0.5116], ["Si", 0.6667, 1.0, 0.5116], ["Si", 0.8333, 0.3333, 0.5116], ["Si", 0.0, 0.6667, 0.5116], ["Si", 0.0, 0.1667, 0.5116], ["C", 0.1667, 0.6667, 0.4971], ["C", 0.3333, 0.0, 0.4971], ["C", 0.1667, 0.1667, 0.4971], ["C", 0.3333, 0.5, 0.4971], ["C", 0.5, 0.8333, 0.4971], ["C", 0.5, 0.3333, 0.4971], ["C", 0.6667, 0.6667, 0.4971], ["C", 0.8333, 0.0, 0.4971], ["C", 0.6667, 0.1667, 0.4971], ["C", 0.8333, 0.5, 0.4971], ["C", 0.0, 0.8333, 0.4971], ["C", 0.0, 0.3333, 0.4971], ["Si", 0.1667, 0.6667, 0.454], ["Si", 0.3333, 0.0, 0.454], ["Si", 0.1667, 0.1667, 0.454], ["Si", 0.3333, 0.5, 0.454], ["Si", 0.5, 0.8333, 0.454], ["Si", 0.5, 0.3333, 0.454], ["Si", 0.6667, 0.6667, 0.454], ["Si", 0.8333, 0.0, 0.454], ["Si", 0.6667, 0.1667, 0.454], ["Si", 0.8333, 0.5, 0.454], ["Si", 0.0, 0.8333, 0.454], ["Si", 0.0, 0.3333, 0.454], ["C", 1.0, 0.5, 0.4397], ["C", 0.1667, 0.8333, 0.4397], ["C", 0.0, 0.0, 0.4397], ["C", 0.1667, 0.3333, 0.4397], ["C", 0.3333, 0.6667, 0.4397], ["C", 0.3333, 0.1667, 0.4397], ["C", 0.5, 0.5, 0.4397], ["C", 0.6667, 0.8333, 0.4397], ["C", 0.5, 1.0, 0.4397], ["C", 0.6667, 0.3333, 0.4397], ["C", 0.8333, 0.6667, 0.4397], ["C", 0.8333, 0.1667, 0.4397], ["Si", 1.0, 0.5, 0.3964], ["Si", 0.1667, 0.8333, 0.3964], ["Si", 0.0, 0.0, 0.3964], ["Si", 0.1667, 0.3333, 0.3964], ["Si", 0.3333, 0.6667, 0.3964], ["Si", 0.3333, 0.1667, 0.3964], ["Si", 0.5, 0.5, 0.3964], ["Si", 0.6667, 0.8333, 0.3964], ["Si", 0.5, 1.0, 0.3964], ["Si", 0.6667, 0.3333, 0.3964], ["Si", 0.8333, 0.6667, 0.3964], ["Si", 0.8333, 0.1667, 0.3964], ["C", 0.1667, 0.6667, 0.382], ["C", 0.3333, 0.0, 0.382], ["C", 0.1667, 0.1667, 0.382], ["C", 0.3333, 0.5, 0.382], ["C", 0.5, 0.8333, 0.382], ["C", 0.5, 0.3333, 0.382], ["C", 0.6667, 0.6667, 0.382], ["C", 0.8333, 0.0, 0.382], ["C", 0.6667, 0.1667, 0.382], ["C", 0.8333, 0.5, 0.382], ["C", 0.0, 0.8333, 0.382], ["C", 0.0, 0.3333, 0.382], ["H", 0.1667, 0.6667, 0.3575], ["H", 0.3333, 0.0, 0.3575], ["H", 0.1667, 0.1667, 0.3575], ["H", 0.3333, 0.5, 0.3575], ["H", 0.5, 0.8333, 0.3575], ["H", 0.5, 0.3333, 0.3575], ["H", 0.6667, 0.6667, 0.3575], ["H", 0.8333, 0.0, 0.3575], ["H", 0.6667, 0.1667, 0.3575], ["H", 0.8333, 0.5, 0.3575], ["H", 0.0, 0.8333, 0.3575], ["H", 0.0, 0.3333, 0.3575], ["Si", 0.9951, 0.4991, 0.9993], ["Si", 0.1609, 0.833, 0.0002], ["Si", 0.9988, 0.0012, 0.0004], ["Si", 0.1622, 0.3338, 0.9987], ["Si", 0.3327, 0.668, 0.9987], ["Si", 0.3297, 0.1709, 0.0012], ["Si", 0.498, 0.5049, 0.9991], ["Si", 0.666, 0.8344, 0.0003], ["Si", 0.4898, 0.9994, 0.0016], ["Si", 0.6625, 0.3323, 0.9995], ["Si", 0.8315, 0.6672, 0.9989], ["Si", 0.8328, 0.1679, 0.001], ["C", 0.1645, 0.6666, 0.013], ["C", 0.3259, 0.0005, 0.0153], ["C", 0.1631, 0.1691, 0.0145], ["C", 0.3302, 0.5004, 0.0133], ["C", 0.498, 0.8347, 0.0139], ["C", 0.4992, 0.3374, 0.0137], ["C", 0.6657, 0.6678, 0.0141], ["C", 0.8318, 0.001, 0.0144], ["C", 0.6632, 0.1662, 0.0139], ["C", 0.8296, 0.4996, 0.0136], ["C", 0.9961, 0.8328, 0.0144], ["C", 0.9977, 0.335, 0.0144], ["Si", 0.1664, 0.6664, 0.057], ["Si", 0.3314, 0.9996, 0.058], ["Si", 0.1658, 0.1672, 0.0575], ["Si", 0.3327, 0.4998, 0.057], ["Si", 0.4997, 0.8332, 0.0574], ["Si", 0.5003, 0.3346, 0.0573], ["Si", 0.6667, 0.6666, 0.0573], ["Si", 0.8331, 1.0, 0.0576], ["Si", 0.6662, 0.1668, 0.0575], ["Si", 0.8325, 0.4998, 0.0571], ["Si", 0.9991, 0.833, 0.0575], ["Si", 0.9999, 0.3338, 0.0575], ["C", 0.1667, 0.5, 0.0719], ["C", 0.3333, 0.8333, 0.0719], ["C", 0.1667, 1.0, 0.0719], ["C", 0.3333, 0.3333, 0.0719], ["C", 0.5, 0.6667, 0.0719], ["C", 0.5, 0.1667, 0.0719], ["C", 0.6667, 0.5, 0.0719], ["C", 0.8333, 0.8333, 0.0719], ["C", 0.6667, 1.0, 0.0719], ["C", 0.8333, 0.3333, 0.0719], ["C", 0.0, 0.6667, 0.0719], ["C", 0.0, 0.1667, 0.0719], ["Si", 0.1667, 0.5, 0.1152], ["Si", 0.3333, 0.8333, 0.1152], ["Si", 0.1667, 1.0, 0.1152], ["Si", 0.3333, 0.3333, 0.1152], ["Si", 0.5, 0.6667, 0.1152], ["Si", 0.5, 0.1667, 0.1152], ["Si", 0.6667, 0.5, 0.1152], ["Si", 0.8333, 0.8333, 0.1152], ["Si", 0.6667, 1.0, 0.1152], ["Si", 0.8333, 0.3333, 0.1152], ["Si", 0.0, 0.6667, 0.1152], ["Si", 0.0, 0.1667, 0.1152], ["C", 0.1667, 0.6667, 0.1296], ["C", 0.3333, 0.0, 0.1296], ["C", 0.1667, 0.1667, 0.1296], ["C", 0.3333, 0.5, 0.1296], ["C", 0.5, 0.8333, 0.1296], ["C", 0.5, 0.3333, 0.1296], ["C", 0.6667, 0.6667, 0.1296], ["C", 0.8333, 0.0, 0.1296], ["C", 0.6667, 0.1667, 0.1296], ["C", 0.8333, 0.5, 0.1296], ["C", 0.0, 0.8333, 0.1296], ["C", 0.0, 0.3333, 0.1296], ["Si", 0.1667, 0.6667, 0.1728], ["Si", 0.3333, 0.0, 0.1728], ["Si", 0.1667, 0.1667, 0.1728], ["Si", 0.3333, 0.5, 0.1728], ["Si", 0.5, 0.8333, 0.1728], ["Si", 0.5, 0.3333, 0.1728], ["Si", 0.6667, 0.6667, 0.1728], ["Si", 0.8333, 0.0, 0.1728], ["Si", 0.6667, 0.1667, 0.1728], ["Si", 0.8333, 0.5, 0.1728], ["Si", 0.0, 0.8333, 0.1728], ["Si", 0.0, 0.3333, 0.1728], ["C", 1.0, 0.5, 0.187], ["C", 0.1667, 0.8333, 0.187], ["C", 0.0, 0.0, 0.187], ["C", 0.1667, 0.3333, 0.187], ["C", 0.3333, 0.6667, 0.187], ["C", 0.3333, 0.1667, 0.187], ["C", 0.5, 0.5, 0.187], ["C", 0.6667, 0.8333, 0.187], ["C", 0.5, 1.0, 0.187], ["C", 0.6667, 0.3333, 0.187], ["C", 0.8333, 0.6667, 0.187], ["C", 0.8333, 0.1667, 0.187], ["Si", 1.0, 0.5, 0.2303], ["Si", 0.1667, 0.8333, 0.2303], ["Si", 0.0, 0.0, 0.2303], ["Si", 0.1667, 0.3333, 0.2303], ["Si", 0.3333, 0.6667, 0.2303], ["Si", 0.3333, 0.1667, 0.2303], ["Si", 0.5, 0.5, 0.2303], ["Si", 0.6667, 0.8333, 0.2303], ["Si", 0.5, 1.0, 0.2303], ["Si", 0.6667, 0.3333, 0.2303], ["Si", 0.8333, 0.6667, 0.2303], ["Si", 0.8333, 0.1667, 0.2303], ["C", 0.1667, 0.6667, 0.2448], ["C", 0.3333, 0.0, 0.2448], ["C", 0.1667, 0.1667, 0.2448], ["C", 0.3333, 0.5, 0.2448], ["C", 0.5, 0.8333, 0.2448], ["C", 0.5, 0.3333, 0.2448], ["C", 0.6667, 0.6667, 0.2448], ["C", 0.8333, 0.0, 0.2448], ["C", 0.6667, 0.1667, 0.2448], ["C", 0.8333, 0.5, 0.2448], ["C", 0.0, 0.8333, 0.2448], ["C", 0.0, 0.3333, 0.2448], ["H", 0.1667, 0.6667, 0.2692], ["H", 0.3333, 0.0, 0.2692], ["H", 0.1667, 0.1667, 0.2692], ["H", 0.3333, 0.5, 0.2692], ["H", 0.5, 0.8333, 0.2692], ["H", 0.5, 0.3333, 0.2692], ["H", 0.6667, 0.6667, 0.2692], ["H", 0.8333, 0.0, 0.2692], ["H", 0.6667, 0.1667, 0.2692], ["H", 0.8333, 0.5, 0.2692], ["H", 0.0, 0.8333, 0.2692], ["H", 0.0, 0.3333, 0.2692], ["O", 0.0182, 0.6606, 0.8679], ["O", 0.507, 0.5226, 0.9612], ["O", 0.806, 0.2518, 0.9075], ["O", 0.6717, 0.8184, 0.6651], ["Zr", 0.0162, 0.8514, 0.6994], ["O", 0.4948, 0.3827, 0.8985], ["O", 0.9947, 0.9978, 0.9631], ["Zr", 0.3611, 0.0316, 0.6925], ["O", 0.4087, 0.707, 0.8849], ["O", 0.5318, 0.0727, 0.7233], ["Zr", 0.8404, 0.1407, 0.8664], ["O", 0.5138, 0.0105, 0.6644], ["O", 0.2121, 0.5708, 0.8324], ["O", 0.1616, 0.3338, 0.6644], ["Zr", 0.4817, 0.0537, 0.8145], ["O", 0.4209, 0.5871, 0.7918], ["O", 0.6684, 0.6849, 0.9114], ["Zr", 0.2817, 0.521, 0.7005], ["O", 0.2308, 0.8374, 0.9066], ["O", 0.9727, 0.8207, 0.9077], ["O", 0.4192, 0.3142, 0.7726], ["Zr", 0.0686, 0.5018, 0.8647], ["O", 0.8345, 0.6646, 0.9608], ["O", 0.4814, 0.1009, 0.9093], ["O", 0.8092, 0.5353, 0.9066], ["O", 0.1589, 0.3192, 0.7229], ["O", 0.6882, 0.3197, 0.6651], ["O", 0.2289, 0.086, 0.8975], ["O", 0.0993, 0.5396, 0.9115], ["O", 0.3899, 0.2033, 0.7207], ["Zr", 0.844, 0.6668, 0.761], ["O", 0.068, 0.0383, 0.7213], ["O", 0.8145, 0.7812, 0.7231], ["O", 0.5786, 0.9216, 0.9197], ["O", 0.172, 0.8554, 0.6658], ["Ba", 0.2037, 0.7514, 0.7716], ["O", 0.4858, 0.635, 0.7194], ["O", 0.1094, 0.1485, 0.7821], ["O", 0.8394, 0.6634, 0.666], ["Zr", 0.7028, 0.1399, 0.6946], ["Zr", 0.3649, 0.2551, 0.8632], ["O", 0.0529, 0.3091, 0.8852], ["Zr", 0.2358, 0.1073, 0.7549], ["O", 0.4997, 0.2275, 0.8379], ["O", 0.6523, 0.2, 0.787], ["O", 0.0102, 0.8521, 0.7793], ["O", 0.3503, 0.676, 0.9612], ["O", 0.716, 0.5044, 0.8347], ["Ba", 0.6246, 0.8585, 0.7577], ["O", 0.1471, 0.3341, 0.9614], ["O", 0.8771, 0.068, 0.8277], ["O", 0.3389, 0.029, 0.7824], ["Zr", 0.4949, 0.7078, 0.9289], ["O", 0.6683, 0.4849, 0.7173], ["O", 0.4736, 0.8556, 0.8091], ["O", 0.2068, 0.5894, 0.7311], ["O", 0.1728, 0.0742, 0.8405], ["Zr", 0.787, 0.3928, 0.8097], ["O", 0.8344, 0.1738, 0.9629], ["Zr", 0.441, 0.9159, 0.8838], ["O", 0.8566, 0.169, 0.6623], ["O", 0.498, 0.4998, 0.6641], ["Zr", 0.631, 0.4734, 0.9316], ["O", 0.211, 0.9193, 0.7247], ["O", 0.1528, 0.833, 0.9622], ["O", 0.6725, 0.8315, 0.9625], ["Zr", 0.7734, 0.6536, 0.8675], ["Zr", 0.0183, 0.1644, 0.6957], ["O", 0.6547, 0.323, 0.9608], ["Zr", 0.0157, 0.6635, 0.927], ["O", 0.382, 0.4162, 0.8383], ["Ba", 0.1412, 0.3978, 0.7783], ["Zr", 0.8499, 0.8838, 0.931], ["Zr", 0.2935, 0.0232, 0.9348], ["Zr", 0.6406, 0.6503, 0.6933], ["O", 0.6169, 0.6782, 0.8464], ["O", 0.8628, 0.0202, 0.9001], ["O", 0.7836, 0.3204, 0.722], ["Zr", 0.0007, 0.9906, 0.8125], ["O", 0.3259, 0.6578, 0.6646], ["O", 0.8919, 0.3417, 0.8425], ["O", 0.3345, 0.1577, 0.6633], ["O", 0.6886, 0.4558, 0.7758], ["O", 0.47, 0.0077, 0.9647], ["Zr", 0.1264, 0.8964, 0.8696], ["Zr", 0.4333, 0.6732, 0.8333], ["O", 0.9998, 0.9944, 0.6648], ["O", 0.9505, 0.5426, 0.7872], ["Zr", 0.5368, 0.4883, 0.8018], ["O", 0.8218, 0.0813, 0.7181], ["O", 0.9707, 0.6601, 0.7224], ["Zr", 0.6505, 0.1303, 0.9366], ["O", 0.9864, 0.495, 0.9615], ["O", 0.6179, 0.0433, 0.8577], ["O", 0.7011, 0.6953, 0.7839], ["Zr", 0.01, 0.3369, 0.9303], ["O", 0.9971, 0.4982, 0.6645], ["Zr", 0.8508, 0.4914, 0.694], ["O", 0.328, 0.1766, 0.9642], ["O", 0.9294, 0.8295, 0.8467], ["O", 0.3157, 0.9234, 0.849], ["Zr", 0.579, 0.2917, 0.7441]]}, "definitions": "The barrier for holes is the channel's valence edge less the insulator's, and that for electrons is the insulator's conduction edge less the channel's. By our own rule, the glass's valence edge passes over one filled level for every 20 anions, which in oxides usually puts it 0.2 to 0.7 eV under the highest, and with nitrogen can put it further. Its conduction edge passes over up to as many empty levels that are spread over fewer than ten atoms.", "run_times": ["r²SCAN and HSE06 on the channel's crystal (8 atoms): 8 s on 16 vCPUs (Intel Xeon).", "melt, quench and vibrations of the glass with PET-MAD, 6 runs (99 atoms): 1,685 to 2,262 s each on 4 vCPUs (AMD EPYC, Intel Xeon).", "r²SCAN relaxation of the glass in the DFT code, 6 runs (99 atoms): 126 to 374 s each on 16 vCPUs (AMD EPYC).", "levels of the glass in the DFT code, once with HSE06 and twice with dielectric-dependent PBE0, 6 runs (99 atoms): 277 to 723 s each on 16 vCPUs (AMD EPYC, Intel Xeon).", "melt and quench of the insulator on the channel with PET-MAD, 10 runs (270 atoms): 706 to 1,478 s each on 16 vCPUs (AMD EPYC, Intel Xeon).", "r²SCAN relaxation of the stack in the DFT code, 10 runs (366 atoms): 231 to 493 s each on 16 vCPUs (AMD EPYC, Intel Xeon)."]}